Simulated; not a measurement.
{"formula": "CrAl", "space_group": "P4/nmm", "property": "electric field gradients and quadrupole couplings", "method": {"name": "r²SCAN", "program": "dft", "known_error": "In our tests on 74 crystals, none a known magnet or with a U, 83 quadrupole couplings lay typically 10% from the measured ones, but small ones can be far off, and in four salts with nearly degenerate d orbitals Fe's Mössbauer splittings were mostly 1.6 to 3 times too large."}, "notes": ["The gradients are for atoms at rest. Vzz is the tensor's principal value of largest size. A coupling is the size of eQVzz/h, for the isotope's tabulated quadrupole moment Q (Stone, IAEA, INDC(NDS)-0833, 2021).", "The gradients are those of the magnetic state, whose order, uneven filling of the orbitals or slight distortion can give a site a gradient or an asymmetry that the structure's symmetry forbids. Where it makes a site's atoms differ, the largest is given. An NQR line leaves out the hyperfine field of that order, which would split it.", "The remaining notes are on the crystal's structure and ground state.", "r²SCAN puts the magnetic metals Cr, Fe and Co too low in energy beside many of their compounds, so one that has been made can seem unstable, most of all where that element is among its competing phases.", "r²SCAN can give a metal moments that are too large, or that the real one lacks, and can choose the wrong order."], "caution": "Some of these results are doubtful; see the notes after them.", "structure": {"origin_choice": 2, "cell": {"a": 3.034, "c": 5.914}, "sites": [["Cr", "2c", 0.25, 0.25, 0.1121], ["Al", "2c", 0.25, 0.25, 0.6392]], "relaxed_in": "r²SCAN", "starting_structure": "a calculated one from the Alexandria database"}, "values": {"sites": {"Cr": {"Vzz_1e21_V_per_m2": -0.72, "asymmetry": 0.0, "isotope": "53Cr", "quadrupole_coupling_size_MHz": 2.61, "highest_NQR_line_MHz": 1.3}, "Al": {"Vzz_1e21_V_per_m2": -0.56, "asymmetry": 0.0, "Vzz_axis": "along c (towards a neighbouring Cr)", "isotope": "27Al", "quadrupole_coupling_size_MHz": 1.98, "highest_NQR_line_MHz": 0.594}}}, "ground_state": {"method": "r²SCAN", "program": "dft", "energy_above_hull_meV_per_atom": 138, "magnetic_order": "antiferromagnetic"}, "notes_on_the_results": {"notes": ["By Löwdin's projections, Al's p orbital along the axis of Vzz holds 0.82 electrons, and the two across it 0.74 each on average. These counts move charge from anions to cations, so they compare only between sites with like neighbours, and to about 0.03 electron. In our tests an imbalance of under 0.2 electron followed the gradient poorly.", "At Cr, a coarser mesh of k-points may change the gradient by up to a quarter, or by 0.04 × 10²¹ V/m² where it is small.", "The remaining notes are on the crystal's structure and ground state.", "The crystal lies 138 meV per atom above another structure of this formula, one built by analogy with a form of MnAl, in space group Pm-3m."]}, "run_times": {"this_property": ["r²SCAN single point with electric field gradients, 2 runs (4 atoms, spin-polarised): 25 s (7,056 k-points) and 58 s (17,576 k-points) on 16 vCPUs (AMD EPYC).", "r²SCAN single point (4 atoms, 3,872 k-points, spin-polarised): 81 s on 4 vCPUs (AMD EPYC).", "Together these used 28 vCPU-minutes."]}}